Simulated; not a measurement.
{"formula": "NaCeNiF6", "space_group": "P-31c", "property": "band gap", "method": {"name": "HSE06, without phonons or spin–orbit coupling", "program": "dft", "known_error": "In our tests on 44 magnetic insulators of 3d metals, HSE06 missed the measured gap, mostly an edge of absorption, by 0.7 eV on average, and was usually too wide."}, "notes": ["HSE06's band edges were sought on its k-mesh, at points where the ground state's bands lie at or near their edges, and where its own levels pointed to a narrower gap. So a place that symmetry doesn't fix is usually taken from those bands, and is only rough.", "Excitations within a partly filled d shell can absorb light far below this gap.", "Coordinates of k are in the reciprocal axes of the conventional cell.", "The remaining notes are on the crystal's structure and ground state.", "r²SCAN+U can choose the wrong magnetic order, or give one to a crystal that really has none."], "caution": "The crystal's structure or ground state is in some doubt; see the notes after the results.", "values": {"band_gap_eV": 4.4, "gap_type": "direct", "valence_top_at": "near k = (0.65, −0.32, 0.48)", "conduction_bottom_at": "near k = (0.65, −0.32, 0.48)", "least_direct_gap_eV": 4.4, "sizes_of_the_largest_moments_within_atomic_spheres_μB": {"Ni": 1.76, "Ce": 0.94}}, "structure": {"cell": {"a": 5.771, "c": 8.874}, "sites": [["Na", "2b", 0, 0, 0], ["Ce", "2c", "1/3", "2/3", 0.25], ["Ni", "2d", "2/3", "1/3", 0.25], ["F", "12i", 0.0405, 0.3691, 0.6289]], "relaxed_in": "r²SCAN+U (U = 1 eV on Ce and 2.4 eV on Ni)", "starting_structure": "a calculated one from the Alexandria database"}, "ground_state": {"method": "r²SCAN+U", "program": "dft", "energy_above_hull_meV_per_atom": 123, "band_gap_eV": 2.26, "magnetic_order": "antiferromagnetic", "kind_of_order_is_decided_in_this_method": false}, "notes_on_the_results": {"notes": ["The valence bands are as high at L, to within 0.01 eV.", "The remaining notes are on the crystal's structure and ground state.", "The magnetic order is undecided, since the lowest states are too close to rank with confidence."]}, "run_times": {"this_property": ["HSE06 single point with band energies (18 atoms, 48 k-points, bands at 4 k-points, spin-polarised): 2.1 min on 16 vCPUs (AMD EPYC)."]}}